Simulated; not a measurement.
{"series": "F between the atoms in diamond, at each charge, as a scatterer of heat", "what_changes": "the charge", "about": "These values are gathered from the members' own records, and the series may have further members that aren't given here. A pair of members is compared in the methods that have both. The methods disagree on it if two put it in opposite orders, each by more than any stated margin, and it's otherwise too close to tell if one is within that margin. Signs are counted likewise. A percentage is null where the mean size is within the margin. Agreement between methods doesn't show that they're right.", "quantities": [{"quantity": "the thermal resistivity that 1e20 defects per cm³ add at 300 K, in m K/kW", "methods_and_checks": ["Each value is from VASP's force constants in that method, our T-matrix for one defect, and phono3py's Boltzmann equation, with our own sum over the three lowest branches. HSE06 and PBEsol take part of their force constants from r²SCAN, so the three aren't independent. Scattering by free carriers is left out, and for dopants that give them the measured added resistivity is typically four times r²SCAN's. For other impurities r²SCAN's is typically off by a factor of 1.6, either way. Both missed our pass mark of 1.5. Defects nearly always lower the conductivity, so the tally of signs says little here."], "members": [{"member": "a charge of +1", "note": "It's rough in every method, for a reason that its own record gives.", "r²SCAN": 0.747, "HSE06": 0.646, "PBEsol": 0.728}, {"member": "a charge of 0", "note": "It's rough in every method, for a reason that its own record gives.", "r²SCAN": 0.737, "HSE06": 0.662, "PBEsol": 0.804}, {"member": "a charge of −1", "note": "It's rough in every method, for a reason that its own record gives.", "r²SCAN": 0.675, "HSE06": 0.583, "PBEsol": 0.726}], "agreement": {"all methods": {"on_each_member's_sign": {"agree": 3, "disagree": 0}, "on_each_pair's_order": {"agree": 2, "disagree": 1}}, "HSE06 against r²SCAN": {"on_each_member's_sign": {"agree": 3, "disagree": 0}, "on_each_pair's_order": {"agree": 2, "disagree": 1}, "mean_difference": -0.0893, "mean_absolute_difference_as_percent_of_the_mean_size": 12.4, "mean_absolute_difference_in_changes_between_members_as_percent_of_their_mean_size": 36.1}, "PBEsol against r²SCAN": {"on_each_member's_sign": {"agree": 3, "disagree": 0}, "on_each_pair's_order": {"agree": 2, "disagree": 1}, "mean_difference": 0.033, "mean_absolute_difference_as_percent_of_the_mean_size": 6.3, "mean_absolute_difference_in_changes_between_members_as_percent_of_their_mean_size": 119.4}}}, {"quantity": "the fall in the conductivity, as a mean over directions, at 300 K with 1e20 defects per cm³, in per cent", "methods_and_checks": ["Each value is from VASP's force constants in that method, our T-matrix for one defect, and phono3py's Boltzmann equation, with our own sum over the three lowest branches. HSE06 and PBEsol take part of their force constants from r²SCAN, so the three aren't independent. Scattering by free carriers is left out, and for dopants that give them the measured added resistivity is typically four times r²SCAN's. For other impurities r²SCAN's is typically off by a factor of 1.6, either way. Both missed our pass mark of 1.5. Defects nearly always lower the conductivity, so the tally of signs says little here."], "members": [{"member": "a charge of +1", "note": "It's rough in every method, for a reason that its own record gives.", "r²SCAN": 62.7, "HSE06": 61.9, "PBEsol": 61.8}, {"member": "a charge of 0", "note": "It's rough in every method, for a reason that its own record gives.", "r²SCAN": 62.4, "HSE06": 62.5, "PBEsol": 64.1}, {"member": "a charge of −1", "note": "It's rough in every method, for a reason that its own record gives.", "r²SCAN": 60.3, "HSE06": 59.4, "PBEsol": 61.7}], "agreement": {"margin": 1.0, "all methods": {"on_each_member's_sign": {"agree": 3, "disagree": 0}, "on_each_pair's_order": {"agree": 1, "disagree": 0, "too_close_to_tell": 2}}, "HSE06 against r²SCAN": {"on_each_member's_sign": {"agree": 3, "disagree": 0}, "on_each_pair's_order": {"agree": 2, "disagree": 0, "too_close_to_tell": 1}, "mean_difference": -0.533, "mean_absolute_difference_as_percent_of_the_mean_size": 1.0, "mean_absolute_difference_in_changes_between_members_as_percent_of_their_mean_size": 41.7}, "PBEsol against r²SCAN": {"on_each_member's_sign": {"agree": 3, "disagree": 0}, "on_each_pair's_order": {"agree": 1, "disagree": 0, "too_close_to_tell": 2}, "mean_difference": 0.733, "mean_absolute_difference_as_percent_of_the_mean_size": 2.2, "mean_absolute_difference_in_changes_between_members_as_percent_of_their_mean_size": 108.3}}}]}